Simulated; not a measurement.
{"formula": "La3MnS6", "space_group": "Cmc2_1", "property": "relaxed structure and formation energy", "method": {"name": "r²SCAN+rVV10", "program": "dft", "known_error": "On compounds with a large volume per atom in our tests, it missed measured formation enthalpies by 0.06 eV per atom and volumes by 1.7% on average. Its competing phases and elements may have used any of our builds. Put on one zero, their energies agreed within 0.13 meV per atom in nine of ten, but about one magnetic run in fifty ended in another state."}, "notes": ["A learned potential took the relaxation's first steps, and DFT finished it. No distortion of lower symmetry was looked for, except any that an order of spins or orbitals brings, so the crystal may be unstable against one.", "The hull is built from a list of measured and predicted phases of these elements, in the same method. Most of those were relaxed by a learned potential and then loosely by DFT, which in a few left the potential's cell as it was.", "In our tests the cohesive energies of 22 transition metals missed by 0.4 eV per atom on average, and a compound carries its elements' errors in proportion.", "A label such as La1 counts that element's sites, in the structure's order.", "Our list of phases has no other structure of this formula, so none was compared.", "Without a U, r²SCAN+rVV10 can turn an insulating sulfide or selenide with moments into a metal, as r²SCAN did GaV₄S₈ in our tests, though most such metals had no gap in HSE06 either.", "r²SCAN+rVV10 can give a metal moments that are too large, or that the real one lacks, and can choose the wrong order."], "caution": "Some of these results are doubtful; see the notes after them.", "values": {"formation_energy_eV_per_atom": -2.049, "energy_above_hull_meV_per_atom": 96, "cohesive_energy_eV_per_atom": 5.51, "band_gap_eV": 0.0, "states_at_fermi_level_per_eV_per_atom": 0.23, "unenhanced_sommerfeld_coefficient_mJ_per_K2_per_mol_of_atoms": 0.55, "density_g_per_cm3": 4.25, "volume_Å3_per_atom": 25.92, "magnetic_order": "ferromagnetic", "kind_of_order_is_decided_in_this_method": false, "net_moment_μB_per_formula_unit": 4.0, "dimensions_of_bonding": 3, "is_polar": true, "nearest_neighbours_Å": {"Mn–S": 2.26, "La–S": 2.78}, "neighbours": {"La1 and La2": "7 S at 2.78 to 3.07 Å", "Mn": "4 S (2 at 2.26, 1 at 2.31 and 1 at 2.39 Å) [MnS₄ tetrahedron, angles 99 to 122°]", "S1 and S3": "1 Mn at 2.26 to 2.31 Å and 3 La at 2.95 to 3.06 Å", "S2": "1 Mn at 2.39 Å and 4 La (2 at 3.05 and 2 at 3.07 Å)", "S4": "4 La at 2.78 to 2.88 Å"}, "shortest_distances_of_other_pairs_Å": {"La–Mn": 3.87, "La–La": 3.99}, "lowest_mixture_of_other_formulas": [{"formula": "La2S3", "space_group": "Pnma", "share_of_atoms": 0.5, "formation_energy_eV_per_atom": -2.538, "structure_is_from": "the Materials Project"}, {"formula": "LaS2", "space_group": "Pnma", "share_of_atoms": 0.3, "formation_energy_eV_per_atom": -2.184, "structure_is_from": "the Materials Project"}, {"formula": "MnS", "space_group": "F-43m", "share_of_atoms": 0.2, "formation_energy_eV_per_atom": -1.103, "structure_is_from": "the Materials Project"}], "energy_above_that_mixture_meV_per_atom": 96}, "structure": {"cell": {"a": 10.924, "b": 13.968, "c": 6.795}, "sites": [["La", "4a", 0, 0.1036, 0], ["La", "8b", 0.1828, 0.4001, 0.0635], ["Mn", "4a", 0, 0.3035, 0.6048], ["S", "4a", 0, 0.2802, 0.2676], ["S", "4a", 0, 0.4603, 0.7443], ["S", "8b", 0.1574, 0.2384, 0.7742], ["S", "8b", 0.1617, 0.0203, 0.2831]], "relaxed_in": "r²SCAN+rVV10", "before_relaxation": {"source": "a calculated one from the Alexandria database", "space_group": "Cmc2_1", "cell": {"a": 11.094, "b": 13.87, "c": 6.8}, "sites": [["La", "4a", 0, 0.1049, 0], ["La", "8b", 0.1851, 0.3987, 0.0651], ["Mn", "4a", 0, 0.3051, 0.6121], ["S", "4a", 0, 0.285, 0.2745], ["S", "4a", 0, 0.4582, 0.752], ["S", "8b", 0.1592, 0.2397, 0.7749], ["S", "8b", 0.1604, 0.0196, 0.2842]]}}, "notes_on_the_results": {"notes": ["The states at the Fermi level are averaged over about 0.1 eV. Its bands overlap so little that this average may be what gives it most of them, so they and the Sommerfeld coefficient are only rough.", "Through its 7 S, La1 shares edges with 8 La and 1 Mn, and corners with 2 La and 1 Mn. Through its 7 S, La2 shares a face with 1 La, edges with 5 La and 1 Mn, and corners with 5 La and 3 Mn. Through its 4 S, Mn shares edges with 3 La, and corners with 7 La.", "The formation energy is relative to double hcp La, antiferromagnetic δ-Mn (lower in r²SCAN+rVV10 than its usual form) and orthorhombic S₈.", "The MnS in the mixture lies 13 meV per atom below its usual form, which is in space group Fm-3m (COD 9008675).", "The magnetic order is undecided, since the lowest states are too close to rank with confidence.", "It has no gap, as the valence and conduction bands overlap, by at least 0.04 eV."]}, "run_times": {"relaxation_and_ground_state": ["The learned potential PET-OMat, first guess at the structure, which DFT may not use (20 atoms): 14 s on 4 vCPUs (AMD EPYC).", "r²SCAN+rVV10 single point (20 atoms, 16 k-points, spin-polarised): 38 s on 4 vCPUs (AMD EPYC).", "r²SCAN+rVV10 single point, 14 runs (spin-polarised): from 26 s (20 atoms, 108 k-points, light settings) to 4.8 min (40 atoms, 96 k-points) on 16 vCPUs (AMD EPYC), summing to 15 min.", "r²SCAN+rVV10 relaxation (20 atoms, 90 k-points, spin-polarised, 11 steps): 2.1 min on 16 vCPUs (AMD EPYC).", "r²SCAN+rVV10 single point with band energies, 4 runs (20 atoms, 192 k-points, spin-polarised): from 60 s (bands at 6 k-points) to 2.3 min (bands at 102 k-points) on 16 vCPUs (AMD EPYC), summing to 5.4 min.", "Together these used 6.1 vCPU-hours."]}}